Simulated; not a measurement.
{"formula": "Cd2Sn2SbP3", "space_group": "C2", "property": "point defect", "of": {"defect": "Yb on Cd's site"}, "method": {"name": "r²SCAN+rVV10 supercell at one k-point, searched from several starting structures in PBEsol, corrected for its size, and set against HSE06's band edges", "program": "VASP 6.6.1, with our DFT code for the band edges and the permittivity, and pydefect 0.10.1 for the correction", "known_error": "Levels of a 4f shell weren't checked against measurement, but in r²SCAN Eu's lay 1.1 and 2.9 eV nearer the valence band, in two crystals, than an empirical model of spectra puts them; formation energies were 0.5 eV off for Schottky and Frenkel pairs, nearly all in halides, and a like calculation of neutral oxygen vacancies was 0.8 eV off."}, "notes": ["An electron that might trap itself beside it wasn't sought. Only the nearest neighbours are listed, so longer bonds may be left out."], "caution": "Some of these results are doubtful; see the notes after them.", "structure": {"cell": {"a": 13.273, "b": 6.029, "c": 6.097, "beta": 116.65}, "sites": [["Cd", "4c", 0.1358, 0, 0.8632], ["Sn", "4c", 0.1286, 0.5332, 0.3909], ["Sb", "2a", 0, 0.2603, 0], ["P", "2b", 0, 0.7672, 0.5], ["P", "4c", 0.2505, 0.2739, 0.7393]], "relaxed_in": "r²SCAN+rVV10", "starting_structure": "a calculated one from the Open Quantum Materials Database"}, "values": {"stable_charges": null, "transition_levels": null, "formation_energy_with_fermi_level_at_valence_band_top_eV": null, "formation_energy_with_fermi_level_in_mid_gap_eV": null}, "ground_state": {"method": "r²SCAN+rVV10", "program": "our DFT code", "energy_above_hull_meV_per_atom": 25, "magnetic_order": "none"}, "notes_on_the_results": {"notes": ["Charges from +2 to −2 were calculated, in a supercell of 48 atoms whose images lie 11.3 Å apart. There, at one mean-value k-point, away from Γ, VASP relaxed 16 defect structures with PBEsol, and then, with r²SCAN+rVV10, the best at each charge that the defect held. A relaxation stops, often at its first step in the second functional, once it is predicted to gain under 4 meV more in the first or 8 meV in the second, and that gain is counted. One that runs out of steps may have up to 50 meV left. The size correction (after Kumagai and Oba) uses a static permittivity of 13.3 to 14.7 by axis, from our DFT code's perturbation theory with r²SCAN. That functional gives this crystal a direct gap of only 0.48 eV, so the permittivity is a rough one, from a coarse k-mesh that avoids the points of high symmetry.", "The band edges are HSE06's, by our DFT code, 0.8 eV apart. Aligned by the mean electrostatic potential, HSE06's valence-band top lies 0.21 eV below r²SCAN+rVV10's, and its conduction-band bottom 0.14 eV above r²SCAN+rVV10's, whose gap is 0.45 eV with the supercell's settings. These values leave out spin–orbit coupling, which narrows the ground state's gap by 0.05 eV. Unless it is said below, a deep level stays put while those edges move, so its depth changes by that edge's shift.", "The defect's levels aren't settled, since at a charge of +2, 0 and −2 a run didn't finish or didn't settle.", "The study goes on without counting those runs of the defect, so none of the numbers below is settled. That leaves no calculated state at a charge of +2, though one there may be stable. It may lie far lower, so any formation energy below may be far too high, and any charge beyond those that were calculated is a guess. As the Fermi level rises through the gap, the defect's charge goes from +1 to 0. (+1/0) isn't settled: at a charge of 0, a state that holds its electron may be missing. It isn't known whether the defect can turn negative.", "At a charge of 0, it has 3 P at 2.69 Å and 1 Sb at 3.10 Å, where Cd had 3 P at 2.56 to 2.59 Å and 1 Sb at 2.78 Å, and lies 0.7 Å off the site. At a charge of +1 the defect has the trapped hole. 99% of its orbital is on one Yb. The Yb's 3 bonds to P, of 2.69 Å, lengthen by 0.04 Å, and its 2 bonds to Sb, of 3.10 to 3.96 Å, change by between −0.05 and +0.21 Å. The Yb moves 0.24 Å relative to those neighbours.", "Formation energy, not settled: 0.71 eV with the Fermi level in mid-gap (0.31 eV at the valence-band top and 1.10 eV or less at the conduction-band bottom), under the conditions of growth that favour the defect most, with chemical potentials, counted from the elements at 0 K, of −2.79 eV for Yb and −0.20 eV for Cd, in equilibrium with elemental Sb, solid CdSnP₂ from the Materials Project, solid CdSnSb₂ from the Materials Project, solid SnSb from the Materials Project and solid YbCd₂P₂ (structure by analogy). These energies put the crystal 25 meV per atom above its competing phases of other formulas, which is within the functional's error, so it is taken as level with them, which narrows the chemical potentials' range or fixes them.", "At a charge of +2, 0 and −2 at least one starting structure didn't settle, or rearranged the whole cell, and is left out. Where Yb has a partly filled d or f shell, its levels are less sure, since r²SCAN misplaces such a shell. Spin–orbit coupling is left out, though it is strong in the f shell of Yb.", "These further numbers aren't settled. By r²SCAN+rVV10's own states, at +1, 0, −1 and −2, without the trapped one, (+1/0) lies 0.32 eV above the valence-band top.", "The remaining notes are on the crystal's structure and ground state.", "In r²SCAN+rVV10, a gap as narrow as this crystal's is often half the real one, or less."]}, "run_times": {"this_property": ["Our DFT code, r²SCAN single point, 2 runs (8 atoms): 21 s (50 k-points) and 29 s (200 k-points) on 4 vCPUs.", "Our DFT code, r²SCAN single point with band energies, 2 runs (8 atoms, 120 k-points): 11 s (bands at 5 k-points) and 71 s (bands at 180 k-points) on 4 vCPUs.", "Our DFT code, HSE06 single point with band energies (8 atoms, 75 k-points, bands at 1 k-point): 83 s on 16 vCPUs (AMD EPYC).", "Our DFT code, r²SCAN single point with band energies (8 atoms, 5×5×5 k-mesh, bands at 4 k-points): 10 s on 4 vCPUs (AMD EPYC 9R45).", "Our DFT code, r²SCAN DFPT permittivity and Born charges with their ground state (8 atoms, 48 k-points): 8.2 min on 4 vCPUs (Intel Xeon Platinum 8488C).", "Our DFT code, r²SCAN DFPT Γ-point phonons with their ground state (8 atoms, 48 k-points): 40 min on 4 vCPUs (Intel Xeon 6975P-C).", "pydefect, finite-size charge corrections, 19 runs: 1 to 3 s each on 4 vCPUs, summing to 39 s.", "Its runs, timed or not, include those on the perfect crystal, and any on an element, but not those behind its hull of competing phases."]}}